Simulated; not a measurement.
{"formula": "Hf2Se3S", "space_group": "P-3m1", "property": "relaxed structure and formation energy", "method": {"name": "r²SCAN+rVV10", "program": "dft", "known_error": "On layered crystals in our tests, it missed measured formation enthalpies by 0.08 eV per atom and volumes by 1.9% on average. Its competing phases and elements may have used one too. Put on one zero, their energies agreed within 0.13 meV per atom in nine of ten, but about one magnetic run in fifty ended in another state."}, "notes": ["A learned potential took the relaxation's first steps, and DFT finished it. No distortion of lower symmetry was looked for, except any that an order of spins or orbitals brings, so the crystal may be unstable against one.", "The values with spin–orbit coupling rest on a further run, with no atom moved. All the others leave it out.", "The hull is built from a list of measured and predicted phases of these elements, in the same method. Most of those were relaxed by a learned potential and then loosely by DFT, which in a few left the potential's cell as it was.", "In our tests the cohesive energies of 22 transition metals missed by 0.4 eV per atom on average, and a compound carries its elements' errors in proportion.", "A label such as Hf1 counts that element's sites, in the structure's order.", "The formation energy is relative to hcp Hf, trigonal Se and orthorhombic S₈.", "Our list of phases has no other structure of this formula, so none was compared.", "With spin–orbit coupling a gap in r²SCAN+rVV10 is usually too narrow, so it needn't be nearer the real one than the gap without."], "caution": "Some of these results are doubtful; see the notes after them.", "structure": {"cell": {"a": 7.438, "c": 6.157}, "sites": [["Hf", "1a", 0, 0, 0], ["Hf", "3e", 0.5, 0, 0], ["Se", "6i", 0.1664, 0.8336, 0.2564], ["S", "2d", "1/3", "2/3", 0.7757]], "relaxed_in": "r²SCAN+rVV10", "before_relaxation": {"source": "a calculated one from the Alexandria database", "space_group": "P-3m1", "cell": {"a": 7.475, "c": 6.843}, "sites": [["Hf", "1a", 0, 0, 0], ["Hf", "3e", 0.5, 0, 0], ["Se", "6i", 0.1662, 0.8338, 0.2334], ["S", "2d", "1/3", "2/3", 0.7986]]}}, "values": {"formation_energy_eV_per_atom": -1.607, "energy_above_hull_meV_per_atom": 3, "cohesive_energy_eV_per_atom": 5.7, "band_gap_eV": 0.84, "gap_is_direct": false, "least_direct_gap_eV": 0.97, "density_g_per_cm3": 7.05, "volume_Å3_per_atom": 24.58, "magnetic_order": "none", "formation_energy_with_spin_orbit_eV_per_atom": -1.605, "band_gap_with_spin_orbit_eV": 0.68, "least_direct_gap_with_spin_orbit_eV": 0.81, "dimensions_of_bonding": 2, "is_polar": false, "nearest_neighbours_Å": {"Hf–S": 2.55, "Hf–Se": 2.66}, "neighbours": {"Hf1": "6 Se at 2.66 Å [HfSe₆ octahedron]", "Hf2": "2 S at 2.55 Å and 4 Se at 2.67 Å [HfS₂Se₄ octahedron]", "Se": "3 Hf (1 at 2.66 and 2 at 2.67 Å)", "S": "3 Hf at 2.55 Å"}, "shortest_distances_of_other_pairs_Å": {"Hf–Hf": 3.72}, "lowest_mixture_of_other_formulas": [{"formula": "HfSe2", "space_group": "P-3m1", "share_of_atoms": 0.75, "formation_energy_eV_per_atom": -1.545, "structure_is_from": "the Materials Project"}, {"formula": "HfS2", "space_group": "P-3m1", "share_of_atoms": 0.25, "formation_energy_eV_per_atom": -1.806, "structure_is_from": "the Materials Project"}], "energy_above_that_mixture_meV_per_atom": 3}, "measured": ["Measured on Hf2Se3S (alloy, P-3m1): band gap 1.35 eV (300 K, optical absorption edge)."], "notes_on_the_results": {"notes": ["Through its 6 Se, Hf1 shares edges with 6 Hf. Through its 4 Se and 2 S, Hf2 shares edges with 6 Hf.", "The strongest bonds, judged by their lengths, form layers, and the shortest contact between those is Se–Se at 3.69 Å.", "The relaxed crystal is itself among the listed phases, one from Alexandria.", "No moments survive from a start with parallel spins.", "The band gap is indirect, from Γ to A. The least direct gap lies at A.", "At its size, the gap in r²SCAN+rVV10 is typically 20 to 40% too narrow, by our tests, and can be under half the real one."]}, "run_times": {"relaxation_and_ground_state": ["The learned potential PET-MAD, first guess at the structure, which DFT may not use (12 atoms): 10 s on 4 vCPUs (AMD EPYC).", "r²SCAN+rVV10 single point, 3 runs (12 atoms): from 10 s (48 k-points) to 26 s (36 k-points, spin-polarised) on 4 vCPUs (AMD EPYC), summing to 61 s.", "r²SCAN+rVV10 relaxation, 2 runs (12 atoms): 12 s (150 k-points, 3 steps) and 18 s (80 k-points, 7 steps) on 16 vCPUs (AMD EPYC).", "r²SCAN+rVV10 single point with band energies (12 atoms, 5×5×5 k-mesh, bands at 87 k-points): 16 s on 16 vCPUs (AMD EPYC).", "r²SCAN+rVV10 single point with band energies, 2 runs (12 atoms, 5×5×5 k-mesh): 16 s (bands at 17 k-points) and 22 s (bands at 18 k-points) on 4 vCPUs (AMD EPYC).", "r²SCAN+rVV10+SOC single point with band energies, 2 runs (12 atoms, 48 k-points): 17 s (bands at 10 k-points) and 17 s (with a search for the band edges over many further k-points) on 16 vCPUs (AMD EPYC).", "Together these used 29 vCPU-minutes."]}}